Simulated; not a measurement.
{"title": "H• breaking the Si–O back bond of (*O)₂SiF₂, from the Si side, on amorphous SiO₂ with 4.1 OH per nm² (after 1 HF), at site 1", "sort": "a radical's attack on a back bond", "process": "chemical etching, by neutral molecules or atoms in a vacuum, with no ions, light or solvent", "equation": "(*O)₂SiF₂ + H(g) → (*O)SiHF₂ + *O•", "notation": "A star marks an atom that is bound to the rest of the solid, a dot a dangling bond, and (g) one molecule or atom in the gas.", "surface": "amorphous SiO₂ with 4.1 OH per nm². On the reacting Si atom, F took the place of OH. The surface had already been through (*O)₃SiF + HF(g) → (*O)₂SiF₂ + *OH. Each earlier step gave the lowest such product that a search found, whatever its barrier. The values are those of this slab's site 1 alone, and a glass's other sites can differ widely, even with the same formula.", "molecules": ["H, hydrogen atom"], "series": [{"series": "A radical breaks one of a surface atom's bonds (the surface: amorphous SiO₂ with 4.1 OH per nm²; the site: 1; the bond: to *O (a back bond); the atom's end groups: F₂; the atom's bonds to the solid: 2; the atom that the radical attacks: the reacting one; the earlier steps: 1 × HF)", "what_changes": "the etchant", "here": "H"}, {"series": "A radical breaks one of a surface atom's bonds (the etchant: H; the surface: amorphous SiO₂ with 4.1 OH per nm²; the site: 1; the bond: to *O (a back bond); the atom's end groups: F₂; the atom's bonds to the solid: 2; the earlier steps: 1 × HF)", "what_changes": "the atom that the radical attacks", "here": "the reacting one"}, {"series": "A radical breaks one of a surface atom's bonds (the etchant: H; the atom's end groups: F₂; the atom's bonds to the solid: 2; the atom that the radical attacks: the reacting one; the earlier steps: 1 × HF; the kind of bond: one to the solid)", "what_changes": "the surface and its site", "here": "amorphous SiO₂ with 4.1 OH per nm²; site 1; (*O)₂SiF₂; bond to *O (a back bond)"}, {"series": "A radical breaks one of a surface atom's bonds (the etchant: H; the surface: amorphous SiO₂ with 4.1 OH per nm²; the site: 1; the atom's end groups at first: F; the atom that the radical attacks: the reacting one; the kind of bond: one to the solid; the earlier steps' gas: HF)", "what_changes": "the number of earlier steps on that atom", "here": "1, (*O)₂SiF₂, bond to *O (a back bond)"}], "method": {"slab": "The slab was cut from a glass that the learned potential PET-MAD-S 1.6 quenched from the melt, and that r²SCAN+rVV10 relaxed to zero stress. Its lower part is held, and the cut bonds there are capped with H or OH. That potential chose which silanols to condense, and annealed the top, and r²SCAN+rVV10 then chose among several forms. For this record DFT relaxed all but the 34 held atoms of the slab's 102 (Si₂₉H₁₂O₅₉F₂), in a periodic cell of 12.05 by 12.04 Å at 91° (1.45 nm²) that is 25 Å high. The cell's sides and the held atoms' places were set beforehand, with our DFT code, another plane-wave PAW code.", "dft": "Plane-wave PAW DFT in VASP 6.6.1, with a cutoff of 500 eV, the Γ point alone, Gaussian smearing of 0.01 eV and a dipole correction. Each gas is one molecule in a box, at the same cutoff. The PAW datasets are VASP's F_GW_new, H_GW, O_GW_new and Si, whose projectors are applied in real space on slabs. Structures were converged on r²SCAN+rVV10's own forces, to 0.03 eV/Å unless a doubt says otherwise, by our optimiser, in which a learned potential only chooses the next point. Each energy is then a single point from a fresh start, with its total moment held at a whole number. Where a closed shell on a slab had orbitals that polarise easily, or a narrow gap, a start with opposed moments was tried too, and a triplet if that won, if the gap was narrow or, in r²SCAN+rVV10, if one atom had filled and empty levels close together. A molecule with a small gap was tried at other total moments. Other methods began from r²SCAN+rVV10's moments, and on a slab kept an open shell's total. The lowest state is given, and that search can miss a lower one. The values in HSE06-D3(BJ), rev-vdW-DF2 and RPBE are such single points on r²SCAN+rVV10's structures, and not those methods' own minima or saddles. RPBE has no dispersion term, so can put a state that dispersion binds, as it does a large adsorbed molecule, far too high. Short launches in RPBE start each run, seed its spins, and print the charges of r²SCAN+rVV10's orbitals, which they then hold still. Their energies and forces, of which VASP can warn, aren't used. HSE06's exact exchange is on VASP's coarser grid (PRECFOCK = Fast), which by an estimate puts about 1% of such cases off by 0.02 to 0.05 eV, or over 10% of a small value.", "search": "Paths were searched with the potential PET-MAD (PET-MAD-S 1.6, learned from r²SCAN without spin), with D3(BJ) added. From 2 choices of reacting atoms it relaxed 177 poses with the bonds half made, tried to climb from 31 of them to saddles, and drove the bonds from 16 other starts, and found 17 paths, repeats included. 2 of the lowest paths were then tried in DFT. The record gives one that runs downhill from the gas if there is one, and otherwise the lowest, preferring those without side reactions. Each saddle has a negative curvature in DFT, and was followed down on both sides. A lower path, or another reaction altogether, may exist. Any barrier between the gas and the path's start wasn't searched for in DFT. Beside those counts, a second search from 33 new starts, with another learned potential, offered DFT two further paths. Paths that begin after some other reaction were refused. The lowest product was also sought by a second search, from new starts. Products with no other broken bond were also sought from every side of the bond. In a further try DFT led the etchant to the bond along 5 open lines, which PET-MAD had helped to choose. On a line, one of the etchant's atoms was held near points 0.2 Å apart while the rest relaxed roughly, and was then let go. Saddles were sought freely from the humps of any line that ended as asked. Of 5 starts, none gave the step's new bonds with no other change, and none took the etchant to another atom or bond. ", "clusters": "A value “on a cluster” is the slab's in HSE06-D3(BJ), plus the named method's less HSE06-D3(BJ)'s on H9F2O3Si3, which is cut from each structure around the reacting atoms, with H on its 7 cut bonds. A gas is its own cluster. Those runs are PySCF's, all-electron and scalar-relativistic (X2C), with density fitting and no counterpoise correction. The functionals are in x2c-TZVPPall with added diffuse functions, and the VV10 and rVV10 terms are evaluated on densities that were converged without them. CCSD(T) is on restricted Hartree–Fock orbitals in x2c-TZVPPall, with a frozen core, and without the empty natural orbitals that MP2 and HSE06 hardly fill. MP2 adds those orbitals and the step to x2c-QZVPPall with diffuse functions, without extrapolating. Whatever the cluster leaves out, such as most of a molecule's binding by dispersion, stays the hybrid's. As a test of the cut, the change from r²SCAN+rVV10 to HSE06-D3(BJ) in the barrier differs by 0.05 eV between cluster and slab, or 2% of that value. In six steps of deposition, ωB97M-V's values on a cluster lay a mean 0.07 eV (6%) from its values on the whole slab in our DFT code, mostly binding more, and 0.19 eV (25%) for one adsorption.", "zero_point_terms": "They are harmonic, from the vibrations of 9 atoms at and around the reacting bonds, with all the others held. DFT's are from central differences of 0.03 Å, which soften the turning of an X–H, so that a free H₂'s or HF's reads up to about 200i cm⁻¹. "}, "known_errors": ["For five abstractions of H from silanes and germane by H or Br atoms in the gas, whose measured activation energies are 0.03 to 0.22 eV, r²SCAN+rVV10 and HSE06-D3(BJ) gave no barrier, and CCSD(T) on r²SCAN+rVV10's paths was 67% too low, so all missed our mark. The highest step of one atom's removal didn't predict the measured activation energies of eight whole etches of Si and SiO₂, and missed our mark. Three of those, all by halogens or their atoms, had a stage for which no path to a stable product was found, and the other five were off by 0.8 eV on average (about 80%). These checks, and any counts of repeated searches, are from calculations in our DFT code, another code. The quickest 26 of 28 steps that were searched afresh in both codes had the same sort of outcome, though in one a search found only a part of the path. Their r²SCAN+rVV10 barriers and other energies differed by a mean 0.018 eV (under 2%), and by at most 0.05 eV but for two reaction energies (0.13 and 0.28 eV), whose searches probably found different products. The other 2 weren't compared.", "In a random 44 steps with a whole barrier, a harder search from another seed moved that by a mean 0.04 eV (3%), and lowered no highest saddle by over 0.05 eV, but in two it found only a barrier 0.3 or 0.5 eV (5 or 48%) higher. Of eight with a partial or stray path, it lowered one by 1.05 eV (75% of those barriers' mean). Of 11 with no barrier, it gave a saddle in one. ", "Energies are electronic ones, extrapolated to no smearing, with no zero-point, thermal or entropy terms and no spin–orbit coupling. They hold for this slab and coverage, and the slab's size wasn't varied for this case.", "A surface that earlier steps prepared may not be in its lowest form. ", "A radical's barrier depends on the side from which it comes, and even a harder search can miss the best side. "], "doubts": ["Semilocal DFT spreads an unpaired electron too widely, which usually lowers a radical's barriers, and can remove them.", "This is one patch of 1.5 nm² of one glass, whose sites differ from each other and from other patches'. It has strained small rings, and hollows about 5 Å deep.", "Some of these results are doubtful; see the notes after them."], "reacting_bonds": {"mechanism_searched": "The radical binds to the reacting Si atom, and the bond parts. An attack on the bond's other atom is another step.", "site_and_mechanism": "directly", "bonds_to_form": ["Si74–H103"], "bonds_to_break": ["Si74–O77"]}, "outcome": "One saddle was found on the path.", "values": [{"quantity": "barrier", "definition": "The energy of the saddle less that of the adsorbed complex. The path itself starts 0.06 eV above the latter, and no barrier between those two was calculated.", "eV": {"r²SCAN+rVV10": 2.08, "CCSD(T) on a cluster": 2.44, "HSE06-D3(BJ)": 2.23, "rev-vdW-DF2": 1.83, "RPBE": 1.73, "ωB97M-V on a cluster": 2.28}, "agreement": "The slab's 3 methods with dispersion span 0.40 eV, or 19% of r²SCAN+rVV10's value.", "zero_point_term_to_add_eV": {"r²SCAN+rVV10": 0.11}}, {"quantity": "saddle's energy from the gas", "definition": "The energy of the saddle less that of the reactants apart. It's negative where the saddle lies below the gas's level.", "eV": {"r²SCAN+rVV10": 1.97, "CCSD(T) on a cluster": 2.41, "HSE06-D3(BJ)": 2.2, "rev-vdW-DF2": 1.72, "RPBE": 1.84, "ωB97M-V on a cluster": 2.25}, "agreement": "The slab's 3 methods with dispersion agree on the sign, and span 0.48 eV, or 24% of r²SCAN+rVV10's value. RPBE, without dispersion, has the same sign as r²SCAN+rVV10.", "zero_point_term_to_add_eV": {"r²SCAN+rVV10": 0.16}}, {"quantity": "reverse barrier", "definition": "The energy of the saddle less that of the path's end.", "eV": {"r²SCAN+rVV10": 0.23, "CCSD(T) on a cluster": 0.48, "HSE06-D3(BJ)": 0.36, "rev-vdW-DF2": 0.15, "RPBE": 0.4, "ωB97M-V on a cluster": 0.4}, "agreement": "The slab's 3 methods with dispersion span 0.21 eV, or 91% of r²SCAN+rVV10's value.", "zero_point_term_to_add_eV": {"r²SCAN+rVV10": 0.0}}, {"quantity": "largest rise", "definition": "Each method's own largest rise from one state to a later one, between the reactants and the products, among the states that it calculated. In r²SCAN+rVV10 it's from the adsorbed complex to the saddle.", "eV": {"r²SCAN+rVV10": 2.08, "CCSD(T) on a cluster": 2.44, "HSE06-D3(BJ)": 2.23, "rev-vdW-DF2": 1.83, "RPBE": 1.84, "ωB97M-V on a cluster": 2.28}, "agreement": "The slab's 3 methods with dispersion span 0.40 eV, or 19% of r²SCAN+rVV10's value.", "zero_point_term_to_add_eV": {"r²SCAN+rVV10": 0.11}}, {"quantity": "adsorption energy", "definition": "The energy of the adsorbed complex less that of the reactants apart. It's negative where the gas binds, before it reacts. Only places near the reacting sites were searched.", "eV": {"r²SCAN+rVV10": -0.11, "CCSD(T) on a cluster": -0.02, "HSE06-D3(BJ)": -0.03, "rev-vdW-DF2": -0.11, "RPBE": 0.11, "ωB97M-V on a cluster": -0.03}, "agreement": "The slab's 3 methods with dispersion agree on the sign, and span 0.08 eV, or 73% of r²SCAN+rVV10's value. RPBE, without dispersion, has the opposite sign to r²SCAN+rVV10.", "zero_point_term_to_add_eV": {"r²SCAN+rVV10": 0.04}}, {"quantity": "reaction energy", "definition": "The energy of the path's end less that of the reactants apart. It's negative where the step releases energy. The product is the minimum in which this path ends, and may not be the lowest.", "eV": {"r²SCAN+rVV10": 1.74, "CCSD(T) on a cluster": 1.94, "HSE06-D3(BJ)": 1.84, "rev-vdW-DF2": 1.57, "RPBE": 1.43, "ωB97M-V on a cluster": 1.86}, "agreement": "The slab's 3 methods with dispersion agree on the sign, and span 0.27 eV, or 16% of r²SCAN+rVV10's value. RPBE, without dispersion, has the same sign as r²SCAN+rVV10.", "zero_point_term_to_add_eV": {"r²SCAN+rVV10": 0.16}}, {"quantity": "reaction energy to the lowest product found", "definition": "The same equation's energy, to the lowest product of a separate search over sites and conformers, which a learned potential proposed and DFT relaxed. No path to that product was calculated. This case's series take this value. Its route or site: directly. In it Si74 is bonded to H103, F100, F101 and O77; O78 is bonded to Si71; H103 is bonded to Si74.", "eV": {"r²SCAN+rVV10": 1.57, "HSE06-D3(BJ)": 1.63, "rev-vdW-DF2": 1.38, "RPBE": 1.37}, "agreement": "The slab's 3 methods with dispersion agree on the sign, and span 0.25 eV, or 16% of r²SCAN+rVV10's value. RPBE, without dispersion, has the same sign as r²SCAN+rVV10."}], "rate_constants": {"about": "log₁₀ of rates in s⁻¹ over one saddle at one site, by harmonic transition-state theory. Each takes its method's energies, and r²SCAN+rVV10's quantum vibrations of the atoms that the zero-point terms cover, with those under 50 cm⁻¹ raised to that. The spread is that of the methods with dispersion. It isn't the whole error, since tunnelling, other paths, anharmonic motion and the other atoms' entropy are left out. None is given where a barrier is too low for the theory, or from a molecule that the method binds by under 3kT. They haven't been checked against measurements, and aren't rates of growth or etching.", "tables": [{"of": "From the gas over the saddle. It's for a free site and an ideal gas at 1 Torr, and holds while adsorbed molecules mostly desorb again. None is given where they would mostly fill the site.", "rates": [{"celsius": 25, "log10_per_second": {"r²SCAN+rVV10": -30.4, "CCSD(T) on a cluster": -37.9, "HSE06-D3(BJ)": -34.3, "rev-vdW-DF2": -26.2, "RPBE": -28.2, "ωB97M-V on a cluster": -35.2}, "spread_in_decades": 11.7}, {"celsius": 250, "log10_per_second": {"r²SCAN+rVV10": -15.2, "CCSD(T) on a cluster": -19.5, "HSE06-D3(BJ)": -17.4, "rev-vdW-DF2": -12.8, "RPBE": -13.9, "ωB97M-V on a cluster": -17.9}, "spread_in_decades": 6.7}, {"celsius": 600, "log10_per_second": {"r²SCAN+rVV10": -7.1, "CCSD(T) on a cluster": -9.7, "HSE06-D3(BJ)": -8.5, "rev-vdW-DF2": -5.7, "RPBE": -6.4, "ωB97M-V on a cluster": -8.8}, "spread_in_decades": 4.0}]}, {"of": "Backwards from the path's end over the saddle.", "rates": [{"celsius": 25, "log10_per_second": {"r²SCAN+rVV10": 8.1, "CCSD(T) on a cluster": 3.9, "HSE06-D3(BJ)": 5.8, "rev-vdW-DF2": 9.5, "RPBE": 5.1, "ωB97M-V on a cluster": 5.2}, "spread_in_decades": 5.6}, {"celsius": 250, "log10_per_second": {"r²SCAN+rVV10": 9.7, "CCSD(T) on a cluster": 7.3, "HSE06-D3(BJ)": 8.4, "rev-vdW-DF2": 10.5, "RPBE": 8.0, "ωB97M-V on a cluster": 8.1}, "spread_in_decades": 3.2}, {"celsius": 600, "log10_per_second": {"r²SCAN+rVV10": 10.5, "CCSD(T) on a cluster": 9.1, "HSE06-D3(BJ)": 9.8, "rev-vdW-DF2": 11.0, "RPBE": 9.5, "ωB97M-V on a cluster": 9.6}, "spread_in_decades": 1.9}]}]}, "notes": ["Where two minima follow each other on the path, the saddle between them wasn't located. They can differ in conformation or in bonding."], "states": {"about": "All of these are r²SCAN+rVV10's, unless a key names another method. An atom's number is its place in the cell, and a bonded neighbour is any atom within about 1.3 times the sum of the covalent radii, which at a saddle can be a mere contact. Energies count from the surface before the step, with any arriving gas far away. An imaginary wavenumber is from DFT's curvature along a direction that the optimiser's model gave, so its size is roughly a lower limit. Stiff vibrations are the harmonic ones above 1300 cm⁻¹, of the atoms around the reacting bonds alone. An atom's moment is that within its Voronoi cell. A slab's gap and edges are those of the whole thin slab at its k-points, surface states and underside included, so they aren't the material's own. The dipole is the whole cell's, and is positive where its positive end is on top. Bader's charges are from VASP's smooth valence density, in basins that critic2 found, and in tests lay up to 0.23 e from those of our DFT code (about 6% of Si's, and 10% of H's). ", "in_order": [{"state": "the surface before the step", "is": "a minimum", "lengths_Å": {"Si74–O77": 1.61}, "stiff_vibrations_per_cm": [3524], "bonded_neighbours_Å": {"Si74": "F100 1.57, F101 1.58, O78 1.60, O77 1.61", "O77": "Si74 1.61, Si69 1.62"}, "bader_charges_e": {"Si74": 3.27, "O77": -1.62}, "gap_eV": {"r²SCAN+rVV10": 6.33, "HSE06-D3(BJ)": 7.42}, "band_edges_from_the_vacuum_eV": {"r²SCAN+rVV10": {"highest_filled": -8.03, "lowest_empty": -1.7}, "HSE06-D3(BJ)": {"highest_filled": -8.96, "lowest_empty": -1.54}}, "dipole_e_Å": -0.29, "angles_deg": {"Si74–O77–Si69": 133}}, {"state": "the arriving gas", "is": "an atom of H", "bonded_neighbours_Å": {"H103": "none"}, "bader_charges_e": {"H103": 0.0}, "moments_muB": {"molecule": 1.0, "H103": 1.0}}, {"state": "the adsorbed complex", "is": "a minimum off the path, the lowest that was found with the gas whole, which may lie at another site", "energy_eV": -0.11, "lengths_Å": {"H103–H93": 1.87, "H103–O98": 2.5}, "stiff_vibrations_per_cm": [3509], "bonded_neighbours_Å": {"H93": "O92 0.97", "O98": "H99 0.96, Si79 1.63", "H103": "none"}, "bader_charges_e": {"H93": 0.67, "O98": -1.49, "H103": 0.02}, "moments_muB": {"cell": 1.0, "H103": 0.88}, "gap_eV": {"r²SCAN+rVV10": 4.43, "HSE06-D3(BJ)": 5.96}, "dipole_e_Å": -0.33}, {"state": "the path's start", "is": "a minimum", "energy_eV": -0.04, "lengths_Å": {"Si74–H103": 4.17, "Si74–O77": 1.6}}, {"state": "intermediate 1", "is": "a minimum", "energy_eV": -0.01, "lengths_Å": {"Si74–H103": 3.23, "Si74–O77": 1.61}}, {"state": "the saddle", "is": "a saddle", "energy_eV": 1.97, "lengths_Å": {"Si74–H103": 1.48, "Si74–O77": 2.12}, "angles_deg": {"O77–Si74–H103": 171}, "stiff_vibrations_per_cm": [2233, 3669], "bonded_neighbours_Å": {"Si74": "H103 1.48, F100 1.58, F101 1.60, O78 1.65, O77 2.12", "O77": "Si69 1.66, Si74 2.12", "H103": "Si74 1.48"}, "bader_charges_e": {"Si74": 3.15, "O77": -0.99, "H103": -0.65}, "moments_muB": {"cell": 1.0, "O77": 0.75, "O78": 0.18}, "gap_eV": {"r²SCAN+rVV10": 1.4, "HSE06-D3(BJ)": 2.83}, "dipole_e_Å": -0.5}, {"state": "the path's end", "is": "a minimum", "energy_eV": 1.74, "lengths_Å": {"Si74–H103": 1.46, "Si74–O77": 3.13}, "stiff_vibrations_per_cm": [2339, 3580], "bonded_neighbours_Å": {"Si74": "H103 1.46, F100 1.58, F101 1.59, O78 1.61", "O77": "Si69 1.65", "H103": "Si74 1.46"}, "bader_charges_e": {"Si74": 3.12, "O77": -0.86, "H103": -0.62}, "moments_muB": {"cell": 1.0, "O77": 0.9}, "gap_eV": {"r²SCAN+rVV10": 1.83, "HSE06-D3(BJ)": 3.41}, "dipole_e_Å": -0.37}]}, "structures": {"about": "Positions in Å of the reacting groups and the atoms that hold them, with the vacuum along +z. The minima and saddles are r²SCAN+rVV10's. The slab is periodic in its plane, so two bonded atoms may be printed a cell apart.", "the path's start": "Si69 6.32 -1.01 14.38; Si74 8.03 0.65 16.13; O77 6.88 0.36 15.05; O78 9.49 0.23 15.62; F100 7.74 -0.11 17.47; F101 8.00 2.19 16.48; H103 11.67 0.09 18.09", "the saddle": "Si69 6.36 -1.03 14.38; Si74 8.24 0.83 16.58; O77 6.90 0.41 15.00; O78 9.08 0.18 15.32; F100 7.35 -0.17 17.42; F101 7.61 2.30 16.42; H103 9.35 1.14 17.51", "the path's end": "Si69 6.31 -0.89 14.39; Si74 9.07 0.85 17.05; O77 6.82 0.60 14.88; O78 9.59 0.20 15.67; F100 7.73 0.12 17.45; F101 8.75 2.39 16.85; H103 10.05 0.73 18.13"}, "notes_on_the_results": {"doubts": ["Another proposed path, which might be lower, came to nothing in DFT. It reacted in another way first."]}, "run_times": ["search for the lowest product with the learned potential PET-MAD and D3(BJ), 2 runs (102 to 103 atoms): 700 to 858 s each on 16 vCPUs (AMD EPYC).", "relaxations with the learned potential PET-MAD and D3(BJ) (102 atoms): 377 s on 8 vCPUs (AMD EPYC).", "search for the step's paths with the learned potential PET-MAD and D3(BJ) (103 atoms): 6,911 s on 16 vCPUs (AMD EPYC).", "starts for a second search with the learned potential PET-MAD and D3(BJ) (103 atoms): 504 s on 8 vCPUs (AMD EPYC).", "searches for saddles and their ends with a learned potential, and not DFT (103 atoms): 58 s on one shared H100.", "single points on a second search's paths with the learned potential PET-MAD and D3(BJ) (103 atoms): 82 s on 4 vCPUs (AMD EPYC).", "first guesses at the step's saddles with the learned potential PET-MAD and D3(BJ) (103 atoms): 378 s on 16 vCPUs (Intel Xeon).", "relaxations with a learned potential, and not DFT (103 atoms): 54 s on one shared H100.", "checks of the proposed structures with the learned potential PET-MAD and D3(BJ) (103 atoms): 45 s on 8 vCPUs (AMD EPYC).", "search for open lines to the bond with the learned potential PET-MAD and D3(BJ) (103 atoms): 923 s on 16 vCPUs (AMD EPYC).", "search for an intact product with the learned potential PET-MAD and D3(BJ) (103 atoms): 1,092 s on 16 vCPUs (AMD EPYC).", "single points of a molecule or a capped cluster in HSE06-D3(BJ), ωB97M-V, r²SCAN+rVV10, in a triple-zeta basis, in PySCF, 7 runs (1 to 17 atoms): 7 to 466 s each on 8 vCPUs (AMD EPYC, Intel Xeon).", "CCSD(T) of a molecule or a capped cluster in a triple-zeta basis, with MP2 in a quadruple-zeta one, in PySCF, 6 runs (16 to 17 atoms): 380 to 3,715 s each on 16 vCPUs (AMD EPYC, Intel Xeon).", "CCSD(T) of a molecule or a capped cluster in a triple-zeta basis, with MP2 in a quadruple-zeta one, in PySCF (1 atoms): 4 s on 8 vCPUs (AMD EPYC)."]}